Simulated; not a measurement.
{"formula": "ScNiZn4", "space_group": "C2/m", "property": "optical response and colour of a metal", "method": {"name": "r²SCAN", "program": "dft", "known_error": "In our tests on 21 metals, its reflectance near 633 nm missed the measured one by 4 percentage points in the median, but by 19 to 28 in copper, TiN and AuAl₂, and in an earlier test by 38 in VN."}, "notes": ["The spectrum is that of independent particles, without local fields or spin–orbit coupling. The free electrons' damping isn't calculated, but taken as 0.1 eV. The transitions between bands are smeared by 0.1 eV, and their lifetimes, which would smooth peaks and dips, are left out.", "A reflectance is a flat surface's at normal incidence, and the colour is that of its mirror reflection in daylight. They and ε are means over polarisations. The film is free-standing and has that mean ε, and the sunlight is AM1.5G. The sphere is far smaller than the wavelength, and a value for a range is a mean over photon energy. The dip is the lowest clear local minimum from 390 to 750 nm, and its place is only rough.", "The lowest plasmon is taken as the first energy at which ε₁ rises through zero with an ε₂ under 2, or under 5 if that zero is sharp. The strongest peak of energy loss can lie far higher. Over 8 eV ε₁ often grazes zero, so the plasmon can be many eV wide, and another zero could have counted. Its energy hasn't been tested against measurement."], "caution": "The crystal's structure or ground state is in some doubt; see the notes after the results.", "values": {"unscreened_plasma_energy_of_free_electrons_eV": 4.69, "least_unscreened_plasma_energy_over_polarisations_eV": 3.91, "polarisation_of_plasmon_and_onset": "in the direction in which the crystal conducts best", "lowest_plasmon_eV": 13.19, "interband_onset_eV": null, "reflectance_percent": {"450 nm": 54, "550 nm": 58, "633 nm": 63, "650 nm": 63}, "permittivity_at_633_nm": {"ε1": -8.2, "ε2": 19}, "dip_in_reflectance": {"wavelength_nm": 440, "reflectance_percent": 54}, "interband_ε2": {"0.5 eV": 97, "0.75 eV": 58, "1 eV": 43, "1.25 eV": 32, "1.5 eV": 24, "2 eV": 18, "3 eV": 15, "5 eV": 6.2}, "plasmonic_quality_−ε1/ε2_at_633_nm": 0.43, "colour_CIELAB": {"L*": 81, "a*": 2, "b*": 4, "C*": 4}, "sunlight_absorbed_by_an_opaque_piece_percent": 33, "daylight_through_a_10_nm_film_percent": 25, "width_of_hyperbolic_range_eV": 0.0, "absorption_of_a_small_sphere_in_water_um2_per_um3": {"400 to 700 nm": 16, "700 to 1350 nm": 4.3}, "mean_interband_ε2_from_800_to_2500_nm": 46}, "structure": {"cell": {"a": 11.866, "b": 5.215, "c": 6.186, "beta": 109.27}, "sites": [["Sc", "4i", 0.1859, 0, 0.3526], ["Ni", "4i", 0.4052, 0, 0.6411], ["Zn", "4g", 0, 0.2539, 0], ["Zn", "4i", 0.2868, 0, 0.9047], ["Zn", "8j", 0.0948, 0.248, 0.6911]], "relaxed_in": "r²SCAN", "starting_structure": "a calculated one from the Alexandria database"}, "ground_state": {"method": "r²SCAN", "program": "dft", "energy_above_hull_meV_per_atom": 68, "magnetic_order": "none"}, "notes_on_the_results": {"notes": ["The free electrons' plasma energy is 4.69 eV (5.1 perpendicular to the ab plane, 5.0 along b and 3.9 along a). The plasmon is given for light polarised in the direction in which the crystal conducts best. With the transitions between bands, the lowest plasmon lies at 13.19 eV, where that polarisation's ε₁ rises through zero and ε₂, with the free electrons' part, is 0.76.", "For light polarised in the direction in which the crystal conducts best, the ε₂ of the transitions between bands is already over 1 at 0.3 eV, the lowest energy that is looked at, so no onset is given. A clear window, in which it stays under 1 just above the plasmon, is looked for only where the plasmon lies under 5 eV.", "At 633 nm, depending on the polarisation, the reflectance runs from 60 to 64%, a contrast of 3 points by the unrounded values.", "The absorption of a small sphere of it in water has no strong, clear peak between 0.5 and 5 eV, but rises to 85 μm² per μm³ by 5 eV. The sphere's plasmon needs ε₁ near −3.5 and a small ε₂.", "The remaining notes are on the crystal's structure and ground state.", "The crystal lies 68 meV per atom above another structure of this formula, one from our own calculations in space group P-62m."]}, "run_times": {"this_property": ["r²SCAN single point with independent-particle optics (12 atoms, 336 k-points, 155 bands, k·p interpolation between the k-points): 30 s on 16 vCPUs (AMD EPYC)."]}}